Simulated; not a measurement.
{"formula": "K2LiPaTe4", "space_group": "P2/m", "property": "band gap", "method": {"name": "HSE06, without phonons or spin–orbit coupling, but for the values that name the coupling", "program": "dft", "known_error": "In our three tests on gaps that end in an empty f level, HSE06 without spin–orbit coupling lay 0 to 1.1 eV above the measured optical gap."}, "notes": ["HSE06's band edges were sought on its k-mesh, at points where the ground state's bands lie at or near their edges, and where its own levels pointed to a narrower gap. So a place that symmetry doesn't fix is usually taken from those bands, and is only rough.", "The change that spin–orbit coupling makes to the gap is from HSE06 made self-consistent with it.", "Coordinates of k are in the reciprocal axes of the conventional cell.", "The remaining notes are on the crystal's structure and ground state.", "Few compounds of Pa have been made, so a missing competing phase is likelier than usual."], "values": {"band_gap_eV": 1.67, "gap_type": "indirect", "valence_top_at": "near k = (0.22, 0.1, −0.32)", "conduction_bottom_at": "zone-boundary point k = (0.5, 0.5, 0)", "least_direct_gap_eV": 1.74, "least_direct_gap_at": "zone-boundary point k = (0.5, 0.5, 0)", "band_gap_with_spin_orbit_eV": 1.45, "least_direct_gap_with_spin_orbit_eV": 1.55}, "structure": {"cell": {"a": 7.554, "b": 4.533, "c": 8.391, "beta": 107.61}, "sites": [["K", "1a", 0, 0, 0], ["K", "1e", 0.5, 0.5, 0], ["Li", "1f", 0, 0.5, 0.5], ["Pa", "1g", 0.5, 0, 0.5], ["Te", "2m", 0.2476, 0, 0.7044], ["Te", "2n", 0.2671, 0.5, 0.2944]], "relaxed_in": "r²SCAN+rVV10", "starting_structure": "a calculated one from the Alexandria database"}, "ground_state": {"method": "r²SCAN+rVV10", "program": "dft", "energy_above_hull_meV_per_atom": 31, "band_gap_eV": 0.97, "band_gap_with_spin_orbit_eV": 0.73, "magnetic_order": "none"}, "run_times": {"this_property": ["HSE06 single point with band energies, 2 runs (8 atoms): 57 s (18 k-points, bands at 3 k-points) and 7.3 min (54 k-points, bands at 11 k-points) on 16 vCPUs (Intel Xeon).", "HSE06+SOC single point with band energies (8 atoms, 18 k-points, bands at 3 k-points): 4.7 min on 16 vCPUs (Intel Xeon).", "Together these used 3.5 vCPU-hours."]}}